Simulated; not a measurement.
{"formula": "AgHgGaBr4", "space_group": "I-4", "property": "refractive index and optical absorption", "method": {"name": "r²SCAN+rVV10 by independent particles, moved to HSE06's gap, without excitons, local fields, phonons or spin–orbit coupling", "program": "dft", "known_error": "In our tests on 54 crystals with direct gaps over 1.2 eV, it missed the refractive index measured below the gap by 3% on average, while Abbe numbers were about a quarter too high, and absorption near the edge was often only half the measured."}, "notes": ["If p, d or f levels of Hg form a band edge, spin–orbit coupling mixes them, which can shrink the spread between polarisations.", "The onsets share the error of HSE06's gap. In our tests on 80 compounds of Cu or Ag, HSE06 missed the measured gap by 0.35 eV on average, and was usually too narrow.", "Coordinates of k are in the reciprocal axes of the conventional cell.", "The remaining notes are on the crystal's structure and ground state.", "r²SCAN+rVV10 puts Cu's and Ag's filled d levels too high, so such a compound's gap is typically 1 to 2 eV too narrow, and can close."], "caution": "Some of these results are doubtful; see the notes after them.", "structure": {"cell": {"a": 8.484, "c": 5.656}, "sites": [["Ag", "2a", 0, 0, 0], ["Hg", "2b", 0, 0, 0.5], ["Ga", "2c", 0, 0.5, 0.25], ["Br", "8g", 0.1198, 0.3106, 0.0071]], "relaxed_in": "r²SCAN+rVV10", "starting_structure": "a calculated one from the Alexandria database"}, "values": {"refractive_index_at_long_wavelengths": 2.18, "electronic_permittivity": 4.77, "refractive_index_at_589_nm": 2.32, "refractive_index_at_589_nm_by_polarisation": {"across c": 2.23, "along c": 2.51}, "birefringence_at_long_wavelengths": 0.172, "birefringence_at_589_nm": 0.285, "abbe_number": null, "onset_of_direct_absorption_at_1_per_μm_eV": 2.91, "onset_above_band_gap_eV": 0.55, "onset_of_direct_absorption_at_10_per_μm_eV": 3.38, "direct_absorption_at_589_nm_per_μm": 0, "efficiency_of_an_ideal_solar_cell_0.5_μm_thick_by_direct_absorption_percent": 4.3}, "ground_state": {"method": "r²SCAN+rVV10", "program": "dft", "energy_above_hull_meV_per_atom": 38, "magnetic_order": "none"}, "notes_on_the_results": {"notes": ["Every transition is moved up by 0.48 eV, which makes the least direct gap 2.87 eV, as in HSE06. The band gap in HSE06 is 2.36 eV, and without phonons nothing is absorbed between the two.", "The transition across r²SCAN+rVV10's least direct gap, at the zone-boundary point k = (1, 0, 0), is allowed: its Kane energy 2|p|²/m is 1.48 eV, as a mean over polarisations (0.00 across c and 4.5 along c).", "Some polarisation reaches 1 per μm at 2.87 eV, and at 3.28 eV all of them do, a spread of 0.41 eV. By axis, it is first reached at 3.28 eV across c and 2.87 eV along c.", "Up to 10 eV, the mean ε₂, smoothed by 0.1 eV, has 5 peaks, of which the lowest in energy and the most prominent are 5.2 at 3.6 eV, 3.9 at 4.1 eV, 4.3 at 5.3 eV and 4.9 at 7.4 eV.", "The mean index rises by 0.1371 from 656 to 486 nm, for an Abbe number of 9.7, which doesn't count, since with phonons the crystal would absorb some of that light across its indirect gap.", "Sunlight (AM1.5G) offers 8.1 mA/cm² above the band gap of 2.36 eV, of which a film 500 nm thick on a mirror, with no reflection at its front, absorbs 2.3 by direct transitions. With only the radiative loss of a perfect absorber with that gap, a film's efficiency would be 4.3%. With so indirect a gap a real film also absorbs with a phonon's help, as silicon does, and could be far more efficient.", "Spin–orbit coupling, which is left out, narrows the least direct gap by 0.06 eV, and may move the onsets by as much."]}, "run_times": {"this_property": ["HSE06 single point with band energies (7 atoms, 45 k-points, bands at 5 k-points): 14 s on 16 vCPUs (Intel Xeon).", "r²SCAN+rVV10 single point with independent-particle optics (7 atoms, 96 k-points, 48-point k-mesh for the optics, 77 bands, k·p interpolation between the k-points): 32 s on 4 vCPUs (Intel Xeon).", "r²SCAN+rVV10 single point with independent-particle optics (7 atoms, 96 k-points, 1 k-point for the optics, 14 empty bands): 37 s on 4 vCPUs (Intel Xeon).", "Together these used 8.3 vCPU-minutes."]}}